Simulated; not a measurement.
{"formula": "ZnFeF5·2H2O", "space_group": "Imma", "property": "magnetic ground state among collinear orders", "method": {"name": "r²SCAN+U (U = 2.5 eV on Fe)", "program": "dft", "known_error": "On oxides and halides with a U in our tests, it told rightly whether a magnet has a net moment or is an antiferromagnet in 158 of 184, missed measured ordered moments by 0.3 μB on average, and gave an order to 10 of 11 that really have none. Its competing phases and elements may have used one too. Put on one zero, their energies agreed within 0.13 meV per atom in nine of ten, but about one magnetic run in fifty ended in another state."}, "notes": ["The moments are spins alone, and a site's is that within a sphere whose radius is about 0.4 of its atom's shortest bond.", "A label such as F2 counts that element's sites, in the structure's order.", "A measured crystal that otherwise matches it is reported with a distortion to a lower symmetry, which the calculated one lacks.", "In our tests on five chlorides and bromides, the gap in r²SCAN with a U was up to 1.5 eV too narrow. We have tested no fluoride, whose gap may be several eV too narrow."], "caution": "Some of these results are doubtful; see the notes after them.", "values": {"magnetic_order": "antiferromagnetic", "kind_of_order_is_decided_in_this_method": true, "net_moment_μB_per_formula_unit": 0.0, "site_moments_μB": {"Fe": [4.09, -4.09], "F2": [0.09, -0.09]}, "list_of_orders": [{"order": "the ground state's order (spins opposed in all of the Fe–Fe pairs at 3.75 Å, all at 6.30 Å and none at 6.45 Å)", "energy_meV_per_magnetic_atom": -41}, {"order": "spins opposed in all of the Fe–Fe pairs at 3.75 Å, half at 6.30 Å and all at 6.45 Å", "energy_meV_per_magnetic_atom": -41}, {"order": "spins opposed in all of the Fe–Fe pairs at 3.75 Å, none at 6.30 Å and none at 6.45 Å", "energy_meV_per_magnetic_atom": -40}, {"order": "spins opposed in half of the Fe–Fe pairs at 3.75 Å, half at 6.30 Å and all at 6.45 Å", "energy_meV_per_magnetic_atom": -21}, {"order": "parallel spins", "energy_meV_per_magnetic_atom": 0}]}, "structure": {"cell": {"a": 7.489, "b": 10.811, "c": 6.45}, "sites": [["Zn", "4a", 0, 0, 0], ["Fe", "4c", 0.25, 0.25, 0.25], ["O", "8h", 0, 0.0565, 0.7012], ["H", "16j", 0.1044, 0.0836, 0.6239], ["F", "4e", 0, 0.25, 0.3334], ["F", "16j", 0.2058, 0.1233, 0.0451]], "relaxed_in": "r²SCAN+U (U = 2.5 eV on Fe)", "starting_structure": "a measured one from the Crystallography Open Database"}, "ground_state": {"method": "r²SCAN+U", "program": "dft", "energy_above_hull_meV_per_atom": 0}, "notes_on_the_results": {"notes": ["By their coarse meshes of k-points, the list's energies can be several meV off.", "The crystal's relaxation began in space group Imm2 with 26 atoms in the primitive cell, and ended within 0.03 Å of the higher symmetry of space group Imma.", "Spins are opposed in all of the Fe–Fe pairs at 3.74 Å. The spins form alternating (110) layers, 3.1 Å apart. The pairs that F bridges at over 140° are Fe–F–Fe at 3.74 Å (148°), all opposed.", "This is the lowest state found from ten collinear starts. The list's distances and energies, per Fe, are from rougher runs with fewer k-points, on the structure relaxed from parallel spins. With the two compared states relaxed and with the full k-points, this state lies 43 meV per Fe below parallel spins. The list leaves out further states, from −21 up."]}}